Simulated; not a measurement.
{"material": "amorphous Ho₀.₇Ge₀.₃O₁.₆₅ on 4H-SiC", "family": "amorphous insulators on GaN and silicon carbide", "design": {"channel": "4H-SiC", "host": "Ho", "guest": "Ge", "share": 0.3, "nitrogen": 0}, "what": "one periodic stack of amorphous Ho₀.₇Ge₀.₃O₁.₆₅ and 4H-SiC(0001), with two interfaces", "formula": "Ho26C120Ge11H24O73Si120", "method": "Quenched from the melt with the learned potential PET-MAD, and partly relaxed in r²SCAN (our DFT code) with the channel's inner planes held. The barriers use this stack's line-up, HSE06 edges for the channel, and dielectric-dependent PBE0 edges for the vibrating glass. The channel is two mirrored halves, whose backs are capped with hydrogen and face each other across a gap.", "check_against_measurements": {"summary": "Barriers for holes were compared with 18 photoemission values from three groups, mostly of simple oxides on GaN. A change of insulator within one group's values was 0.63 eV off, against 1.03 eV for predicting no change, but among the metal oxides alone it was hardly better than predicting no change. Barriers for electrons failed the same check (1.6 eV off, no better than no change), and oxynitrides, the interface's own dipole and the other properties are unchecked.", "properties": {"barrier for holes": {"bar": "missed, with an error in a change of 0.63 eV, where 0.5 was allowed and predicting no change gives 1.03", "least_change_taken_as_resolved": "0.65 eV"}}, "failed": {"barrier for electrons": "an error in a change of 1.63 eV, against a bar of 0.50 and 1.60 for predicting no change"}}, "known_limit": "Against 12 measured cases on GaN and SiC, ten of this method's conduction edges were within about 0.8 eV, as often high as low. MgO's was about 3 eV too low, and that of an oxide of Al and Ti 1.5 eV too high. So a change in the barrier for electrons between insulators was no better than predicting none. Where our DFT code holds a lanthanide's 4f shell in the core, it uses pslibrary's PAW files with an added f projector. That projector was set by agreement with VASP, so a repeat in VASP isn't wholly independent.", "caveats": ["The learned potential treated Ho as Y. DFT has Ho with its 4f shell in the core, so the edges leave out any 4f levels.", "By our own rule, a cell is partly crystallised if its cations' strongest Bragg peak is over half a perfect crystal's. Glassy ones have 0.15 to 0.4 of it, and some lie between.", "The hybrid's gaps of these glasses can miss those of real films by about 2 eV either way. Silica's is 9.9 eV against a measured 8.9 (Afanas'ev and Stesmans, 2000), and MgO's barriers on GaN are 2.3 eV for holes and 0.1 for electrons, against a measured 1.2 and 2.8 (Supardan and colleagues, 2019)."], "quench_ps": 13.8, "partly_crystallised": false, "strongest_bragg_peak_of_the_cations": 0.29, "barriers_ev": {"electrons": -0.155, "holes": 2.788}, "r2scan_gap_at_one_k_point_ev": 2.54, "largest_force_left_ev_angstrom": 0.079, "structure_from_learned_potential": {"lattice_angstrom": [[9.228, 5.328, 0.0], [-9.228, 5.328, 0.0], [0.0, 0.0, 46.087]], "sites_fractional": [["Si", 0.0072, 0.5026, 0.5947], ["Si", 0.1643, 0.8352, 0.5964], ["Si", 0.0027, 0.0055, 0.5919], ["Si", 0.1649, 0.3328, 0.5918], ["Si", 0.339, 0.6733, 0.5962], ["Si", 0.3351, 0.1688, 0.5938], ["Si", 0.4982, 0.5018, 0.5956], ["Si", 0.6738, 0.8346, 0.5955], ["Si", 0.4997, 0.9996, 0.5965], ["Si", 0.6648, 0.3351, 0.5952], ["Si", 0.8325, 0.6646, 0.5953], ["Si", 0.8321, 0.1676, 0.5958], ["C", 0.1713, 0.6719, 0.5819], ["C", 0.3338, 0.0008, 0.582], ["C", 0.1705, 0.169, 0.5795], ["C", 0.3326, 0.5034, 0.5814], ["C", 0.5055, 0.8363, 0.5822], ["C", 0.4997, 0.3356, 0.5811], ["C", 0.6667, 0.6662, 0.5814], ["C", 0.8343, 0.0027, 0.5809], ["C", 0.6647, 0.1671, 0.5821], ["C", 0.8359, 0.4996, 0.5818], ["C", 0.999, 0.8344, 0.5812], ["C", 0.9986, 0.3328, 0.5803], ["Si", 0.1677, 0.6678, 0.5406], ["Si", 0.3336, 1.0, 0.5405], ["Si", 0.1676, 0.167, 0.539], ["Si", 0.3335, 0.5014, 0.5402], ["Si", 0.501, 0.8339, 0.5407], ["Si", 0.5, 0.3337, 0.5401], ["Si", 0.6665, 0.6666, 0.5404], ["Si", 0.8328, 0.0002, 0.5399], ["Si", 0.666, 0.1665, 0.5407], ["Si", 0.8337, 0.4998, 0.5405], ["Si", 0.9997, 0.8329, 0.5402], ["Si", 0.9991, 0.3331, 0.5398], ["C", 0.1667, 0.5, 0.5264], ["C", 0.3333, 0.8333, 0.5264], ["C", 0.1667, 1.0, 0.5264], ["C", 0.3333, 0.3333, 0.5264], ["C", 0.5, 0.6667, 0.5264], ["C", 0.5, 0.1667, 0.5264], ["C", 0.6667, 0.5, 0.5264], ["C", 0.8333, 0.8333, 0.5264], ["C", 0.6667, 1.0, 0.5264], ["C", 0.8333, 0.3333, 0.5264], ["C", 0.0, 0.6667, 0.5264], ["C", 0.0, 0.1667, 0.5264], ["Si", 0.1667, 0.5, 0.4854], ["Si", 0.3333, 0.8333, 0.4854], ["Si", 0.1667, 1.0, 0.4854], ["Si", 0.3333, 0.3333, 0.4854], ["Si", 0.5, 0.6667, 0.4854], ["Si", 0.5, 0.1667, 0.4854], ["Si", 0.6667, 0.5, 0.4854], ["Si", 0.8333, 0.8333, 0.4854], ["Si", 0.6667, 1.0, 0.4854], ["Si", 0.8333, 0.3333, 0.4854], ["Si", 0.0, 0.6667, 0.4854], ["Si", 0.0, 0.1667, 0.4854], ["C", 0.1667, 0.6667, 0.4717], ["C", 0.3333, 0.0, 0.4717], ["C", 0.1667, 0.1667, 0.4717], ["C", 0.3333, 0.5, 0.4717], ["C", 0.5, 0.8333, 0.4717], ["C", 0.5, 0.3333, 0.4717], ["C", 0.6667, 0.6667, 0.4717], ["C", 0.8333, 0.0, 0.4717], ["C", 0.6667, 0.1667, 0.4717], ["C", 0.8333, 0.5, 0.4717], ["C", 0.0, 0.8333, 0.4717], ["C", 0.0, 0.3333, 0.4717], ["Si", 0.1667, 0.6667, 0.4307], ["Si", 0.3333, 0.0, 0.4307], ["Si", 0.1667, 0.1667, 0.4307], ["Si", 0.3333, 0.5, 0.4307], ["Si", 0.5, 0.8333, 0.4307], ["Si", 0.5, 0.3333, 0.4307], ["Si", 0.6667, 0.6667, 0.4307], ["Si", 0.8333, 0.0, 0.4307], ["Si", 0.6667, 0.1667, 0.4307], ["Si", 0.8333, 0.5, 0.4307], ["Si", 0.0, 0.8333, 0.4307], ["Si", 0.0, 0.3333, 0.4307], ["C", 1.0, 0.5, 0.4172], ["C", 0.1667, 0.8333, 0.4172], ["C", 0.0, 0.0, 0.4172], ["C", 0.1667, 0.3333, 0.4172], ["C", 0.3333, 0.6667, 0.4172], ["C", 0.3333, 0.1667, 0.4172], ["C", 0.5, 0.5, 0.4172], ["C", 0.6667, 0.8333, 0.4172], ["C", 0.5, 1.0, 0.4172], ["C", 0.6667, 0.3333, 0.4172], ["C", 0.8333, 0.6667, 0.4172], ["C", 0.8333, 0.1667, 0.4172], ["Si", 1.0, 0.5, 0.3761], ["Si", 0.1667, 0.8333, 0.3761], ["Si", 0.0, 0.0, 0.3761], ["Si", 0.1667, 0.3333, 0.3761], ["Si", 0.3333, 0.6667, 0.3761], ["Si", 0.3333, 0.1667, 0.3761], ["Si", 0.5, 0.5, 0.3761], ["Si", 0.6667, 0.8333, 0.3761], ["Si", 0.5, 1.0, 0.3761], ["Si", 0.6667, 0.3333, 0.3761], ["Si", 0.8333, 0.6667, 0.3761], ["Si", 0.8333, 0.1667, 0.3761], ["C", 0.1667, 0.6667, 0.3624], ["C", 0.3333, 0.0, 0.3624], ["C", 0.1667, 0.1667, 0.3624], ["C", 0.3333, 0.5, 0.3624], ["C", 0.5, 0.8333, 0.3624], ["C", 0.5, 0.3333, 0.3624], ["C", 0.6667, 0.6667, 0.3624], ["C", 0.8333, 0.0, 0.3624], ["C", 0.6667, 0.1667, 0.3624], ["C", 0.8333, 0.5, 0.3624], ["C", 0.0, 0.8333, 0.3624], ["C", 0.0, 0.3333, 0.3624], ["H", 0.1667, 0.6667, 0.3392], ["H", 0.3333, 0.0, 0.3392], ["H", 0.1667, 0.1667, 0.3392], ["H", 0.3333, 0.5, 0.3392], ["H", 0.5, 0.8333, 0.3392], ["H", 0.5, 0.3333, 0.3392], ["H", 0.6667, 0.6667, 0.3392], ["H", 0.8333, 0.0, 0.3392], ["H", 0.6667, 0.1667, 0.3392], ["H", 0.8333, 0.5, 0.3392], ["H", 0.0, 0.8333, 0.3392], ["H", 0.0, 0.3333, 0.3392], ["Si", 0.0048, 0.5046, 0.9987], ["Si", 0.1666, 0.8375, 0.0004], ["Si", 0.0009, 0.0069, 0.9996], ["Si", 0.1712, 0.3403, 0.9979], ["Si", 0.3396, 0.6721, 0.0005], ["Si", 0.3338, 0.1638, 0.0015], ["Si", 0.501, 0.4985, 0.9992], ["Si", 0.669, 0.8384, 0.0006], ["Si", 0.4981, 0.0012, 0.9999], ["Si", 0.6707, 0.3351, 0.9978], ["Si", 0.835, 0.67, 0.9975], ["Si", 0.8317, 0.1669, 0.0027], ["C", 0.1689, 0.6703, 0.013], ["C", 0.333, 0.9987, 0.0148], ["C", 0.1686, 0.1716, 0.0129], ["C", 0.3362, 0.5025, 0.0133], ["C", 0.5038, 0.8385, 0.0139], ["C", 0.5027, 0.3333, 0.013], ["C", 0.6677, 0.6683, 0.0123], ["C", 0.8347, 0.0018, 0.0148], ["C", 0.6649, 0.1679, 0.0137], ["C", 0.8364, 0.5039, 0.0121], ["C", 0.9993, 0.837, 0.0125], ["C", 0.0025, 0.3366, 0.0128], ["Si", 0.1666, 0.6671, 0.0543], ["Si", 0.3333, 0.9994, 0.0552], ["Si", 0.1668, 0.1679, 0.0543], ["Si", 0.3337, 0.4999, 0.0543], ["Si", 0.5008, 0.8344, 0.0548], ["Si", 0.501, 0.3336, 0.0542], ["Si", 0.6668, 0.6667, 0.054], ["Si", 0.8336, 0.9999, 0.0552], ["Si", 0.6657, 0.167, 0.0546], ["Si", 0.8338, 0.5008, 0.0537], ["Si", 0.9995, 0.8337, 0.0541], ["Si", 0.0011, 0.3345, 0.0543], ["C", 0.1667, 0.5, 0.0682], ["C", 0.3333, 0.8333, 0.0682], ["C", 0.1667, 1.0, 0.0682], ["C", 0.3333, 0.3333, 0.0682], ["C", 0.5, 0.6667, 0.0682], ["C", 0.5, 0.1667, 0.0682], ["C", 0.6667, 0.5, 0.0682], ["C", 0.8333, 0.8333, 0.0682], ["C", 0.6667, 1.0, 0.0682], ["C", 0.8333, 0.3333, 0.0682], ["C", 0.0, 0.6667, 0.0682], ["C", 0.0, 0.1667, 0.0682], ["Si", 0.1667, 0.5, 0.1093], ["Si", 0.3333, 0.8333, 0.1093], ["Si", 0.1667, 1.0, 0.1093], ["Si", 0.3333, 0.3333, 0.1093], ["Si", 0.5, 0.6667, 0.1093], ["Si", 0.5, 0.1667, 0.1093], ["Si", 0.6667, 0.5, 0.1093], ["Si", 0.8333, 0.8333, 0.1093], ["Si", 0.6667, 1.0, 0.1093], ["Si", 0.8333, 0.3333, 0.1093], ["Si", 0.0, 0.6667, 0.1093], ["Si", 0.0, 0.1667, 0.1093], ["C", 0.1667, 0.6667, 0.1229], ["C", 0.3333, 0.0, 0.1229], ["C", 0.1667, 0.1667, 0.1229], ["C", 0.3333, 0.5, 0.1229], ["C", 0.5, 0.8333, 0.1229], ["C", 0.5, 0.3333, 0.1229], ["C", 0.6667, 0.6667, 0.1229], ["C", 0.8333, 0.0, 0.1229], ["C", 0.6667, 0.1667, 0.1229], ["C", 0.8333, 0.5, 0.1229], ["C", 0.0, 0.8333, 0.1229], ["C", 0.0, 0.3333, 0.1229], ["Si", 0.1667, 0.6667, 0.1639], ["Si", 0.3333, 0.0, 0.1639], ["Si", 0.1667, 0.1667, 0.1639], ["Si", 0.3333, 0.5, 0.1639], ["Si", 0.5, 0.8333, 0.1639], ["Si", 0.5, 0.3333, 0.1639], ["Si", 0.6667, 0.6667, 0.1639], ["Si", 0.8333, 0.0, 0.1639], ["Si", 0.6667, 0.1667, 0.1639], ["Si", 0.8333, 0.5, 0.1639], ["Si", 0.0, 0.8333, 0.1639], ["Si", 0.0, 0.3333, 0.1639], ["C", 1.0, 0.5, 0.1774], ["C", 0.1667, 0.8333, 0.1774], ["C", 0.0, 0.0, 0.1774], ["C", 0.1667, 0.3333, 0.1774], ["C", 0.3333, 0.6667, 0.1774], ["C", 0.3333, 0.1667, 0.1774], ["C", 0.5, 0.5, 0.1774], ["C", 0.6667, 0.8333, 0.1774], ["C", 0.5, 1.0, 0.1774], ["C", 0.6667, 0.3333, 0.1774], ["C", 0.8333, 0.6667, 0.1774], ["C", 0.8333, 0.1667, 0.1774], ["Si", 1.0, 0.5, 0.2185], ["Si", 0.1667, 0.8333, 0.2185], ["Si", 0.0, 0.0, 0.2185], ["Si", 0.1667, 0.3333, 0.2185], ["Si", 0.3333, 0.6667, 0.2185], ["Si", 0.3333, 0.1667, 0.2185], ["Si", 0.5, 0.5, 0.2185], ["Si", 0.6667, 0.8333, 0.2185], ["Si", 0.5, 1.0, 0.2185], ["Si", 0.6667, 0.3333, 0.2185], ["Si", 0.8333, 0.6667, 0.2185], ["Si", 0.8333, 0.1667, 0.2185], ["C", 0.1667, 0.6667, 0.2322], ["C", 0.3333, 0.0, 0.2322], ["C", 0.1667, 0.1667, 0.2322], ["C", 0.3333, 0.5, 0.2322], ["C", 0.5, 0.8333, 0.2322], ["C", 0.5, 0.3333, 0.2322], ["C", 0.6667, 0.6667, 0.2322], ["C", 0.8333, 0.0, 0.2322], ["C", 0.6667, 0.1667, 0.2322], ["C", 0.8333, 0.5, 0.2322], ["C", 0.0, 0.8333, 0.2322], ["C", 0.0, 0.3333, 0.2322], ["H", 0.1667, 0.6667, 0.2554], ["H", 0.3333, 0.0, 0.2554], ["H", 0.1667, 0.1667, 0.2554], ["H", 0.3333, 0.5, 0.2554], ["H", 0.5, 0.8333, 0.2554], ["H", 0.5, 0.3333, 0.2554], ["H", 0.6667, 0.6667, 0.2554], ["H", 0.8333, 0.0, 0.2554], ["H", 0.6667, 0.1667, 0.2554], ["H", 0.8333, 0.5, 0.2554], ["H", 0.0, 0.8333, 0.2554], ["H", 0.0, 0.3333, 0.2554], ["Ho", 0.9935, 0.725, 0.9231], ["Ho", 0.2831, 0.9704, 0.8748], ["O", 0.6559, 0.3395, 0.6308], ["O", 0.1208, 0.0291, 0.6753], ["Ho", 0.8488, 0.3288, 0.9355], ["O", 0.4879, 0.4957, 0.6305], ["O", 0.3569, 0.6467, 0.696], ["O", 0.809, 0.769, 0.8028], ["Ho", 0.3257, 0.2981, 0.9363], ["Ho", 0.5467, 0.8509, 0.6621], ["Ho", 0.035, 0.5175, 0.8577], ["O", 0.7281, 0.0437, 0.8062], ["Ho", 0.5289, 0.3872, 0.6648], ["Ge", 0.3113, 0.0154, 0.7831], ["Ho", 0.3033, 0.7277, 0.7436], ["O", 0.991, 0.0225, 0.9639], ["O", 0.5855, 0.5897, 0.6934], ["O", 0.3534, 0.6837, 0.9658], ["Ho", 0.2031, 0.4945, 0.6599], ["O", 0.1462, 0.8981, 0.7998], ["O", 0.8841, 0.3789, 0.777], ["O", 0.6825, 0.8546, 0.9644], ["O", 0.2674, 0.7636, 0.8524], ["O", 0.4118, 0.5348, 0.9101], ["Ge", 0.57, 0.1696, 0.7087], ["O", 0.2403, 0.5032, 0.8419], ["O", 0.5542, 0.2173, 0.7444], ["O", 0.0437, 0.6415, 0.7449], ["O", 0.2638, 0.8195, 0.9167], ["O", 0.4818, 0.9969, 0.964], ["O", 0.3648, 0.1004, 0.915], ["O", 0.5459, 0.7449, 0.8407], ["Ho", 0.9907, 0.0568, 0.889], ["O", 0.1558, 0.3146, 0.6277], ["O", 0.3634, 0.6806, 0.7959], ["O", 0.0101, 0.1788, 0.7264], ["O", 0.8281, 0.1713, 0.6309], ["O", 0.5027, 0.4877, 0.9636], ["O", 0.3945, 0.3777, 0.8039], ["Ho", 0.7565, 0.7347, 0.7271], ["Ho", 0.6274, 0.8049, 0.7935], ["Ge", 0.0505, 0.7684, 0.7191], ["Ge", 0.826, 0.046, 0.7247], ["O", 0.0355, 0.1893, 0.7994], ["O", 0.1983, 0.2512, 0.8961], ["O", 0.5218, 0.0019, 0.6917], ["Ho", 0.6502, 0.662, 0.9323], ["O", 0.9149, 0.599, 0.836], ["O", 0.4879, 0.9862, 0.6324], ["O", 0.354, 0.6828, 0.6323], ["Ho", 0.3619, 0.4156, 0.8685], ["O", 0.7164, 0.5615, 0.7546], ["O", 0.5797, 0.4775, 0.8496], ["Ho", 0.6726, 0.1878, 0.781], ["O", 0.1662, 0.8512, 0.9641], ["O", 0.6537, 0.3794, 0.8019], ["O", 0.063, 0.889, 0.8861], ["Ho", 0.2171, 0.418, 0.7937], ["O", 0.9255, 0.2897, 0.8452], ["Ge", 0.498, 0.3144, 0.8264], ["Ho", 0.3112, 0.9744, 0.6644], ["O", 0.0145, 0.5197, 0.9048], ["O", 0.374, 0.2081, 0.8545], ["O", 0.0151, 0.8941, 0.7379], ["O", 0.7695, 0.922, 0.6947], ["O", 0.1936, 0.4927, 0.7521], ["O", 0.8214, 0.8856, 0.9177], ["Ho", 0.8911, 0.8422, 0.6576], ["O", 0.6944, 0.8411, 0.6315], ["O", 0.399, 0.9351, 0.7656], ["O", 0.3252, 0.1707, 0.6312], ["O", 0.906, 0.7115, 0.6946], ["O", 0.793, 0.931, 0.7554], ["Ho", 0.5086, 0.3739, 0.763], ["O", 0.0265, 0.4981, 0.6299], ["O", 0.6924, 0.3314, 0.691], ["O", 0.2637, 0.1294, 0.7626], ["Ge", 0.8362, 0.0132, 0.9453], ["O", 0.0162, 0.0296, 0.6278], ["Ho", 0.0034, 0.9727, 0.7835], ["O", 0.7824, 0.627, 0.9], ["Ge", 0.172, 0.1751, 0.6483], ["O", 0.1848, 0.3557, 0.962], ["O", 0.0174, 0.5067, 0.9625], ["O", 0.8361, 0.6761, 0.9617], ["Ge", 0.8945, 0.1377, 0.8259], ["O", 0.4107, 0.1757, 0.6931], ["Ho", 0.2321, 0.5784, 0.9308], ["Ho", 0.785, 0.6835, 0.8534], ["O", 0.0183, 0.4235, 0.6875], ["O", 0.8317, 0.6641, 0.6304], ["Ge", 0.3315, 0.9737, 0.9432], ["O", 0.3263, 0.1408, 0.9664], ["O", 0.8794, 0.1491, 0.9167], ["O", 0.8209, 0.1528, 0.9671], ["O", 0.2612, 0.3155, 0.6756], ["Ge", 0.4402, 0.5659, 0.7158], ["Ho", 0.979, 0.3887, 0.7336], ["Ho", 0.8402, 0.3456, 0.6561], ["O", 0.6875, 0.3326, 0.9627], ["Ge", 0.3663, 0.6975, 0.8345], ["O", 0.2242, 0.8347, 0.7054], ["Ho", 0.8721, 0.5749, 0.7879], ["Ho", 0.2077, 0.1617, 0.7166], ["O", 0.3676, 0.3929, 0.7306], ["O", 0.5207, 0.6944, 0.7448], ["O", 0.9054, 0.0027, 0.8456], ["O", 0.7479, 0.1552, 0.7309], ["O", 0.4551, 0.1334, 0.8066], ["O", 0.1591, 0.8433, 0.6314]]}, "structure_after_r2scan": {"lattice_angstrom": [[9.228, 5.328, 0.0], [-9.228, 5.328, 0.0], [0.0, 0.0, 46.087]], "sites_fractional": [["Si", 0.0051, 0.5002, 0.5949], ["Si", 0.1622, 0.8327, 0.5961], ["Si", 0.0004, 0.0025, 0.592], ["Si", 0.163, 0.3297, 0.5921], ["Si", 0.3357, 0.6696, 0.5963], ["Si", 0.3334, 0.1663, 0.5939], ["Si", 0.4968, 0.4993, 0.596], ["Si", 0.6717, 0.8326, 0.5955], ["Si", 0.4975, 0.9972, 0.5967], ["Si", 0.6637, 0.3338, 0.5953], ["Si", 0.8314, 0.6637, 0.5953], ["Si", 0.8307, 0.1656, 0.5958], ["C", 0.169, 0.6692, 0.582], ["C", 0.3323, 0.9989, 0.5821], ["C", 0.1687, 0.1665, 0.5797], ["C", 0.331, 0.5006, 0.5817], ["C", 0.503, 0.8338, 0.5825], ["C", 0.4982, 0.3334, 0.5814], ["C", 0.6648, 0.6642, 0.5815], ["C", 0.8327, 0.0007, 0.5809], ["C", 0.6632, 0.1652, 0.5823], ["C", 0.8348, 0.4985, 0.582], ["C", 0.9976, 0.8327, 0.581], ["C", 0.9976, 0.331, 0.5805], ["Si", 0.1673, 0.6673, 0.5406], ["Si", 0.3335, 0.9998, 0.5405], ["Si", 0.1674, 0.1666, 0.5391], ["Si", 0.3332, 0.5009, 0.5403], ["Si", 0.5006, 0.8334, 0.5408], ["Si", 0.4998, 0.3333, 0.5402], ["Si", 0.6661, 0.6662, 0.5405], ["Si", 0.8325, 0.9999, 0.54], ["Si", 0.6657, 0.1661, 0.5408], ["Si", 0.8337, 0.4996, 0.5406], ["Si", 0.9994, 0.8327, 0.5401], ["Si", 0.999, 0.3329, 0.5399], ["C", 0.1667, 0.5, 0.5264], ["C", 0.3333, 0.8333, 0.5264], ["C", 0.1667, 1.0, 0.5264], ["C", 0.3333, 0.3333, 0.5264], ["C", 0.5, 0.6667, 0.5264], ["C", 0.5, 0.1667, 0.5264], ["C", 0.6667, 0.5, 0.5264], ["C", 0.8333, 0.8333, 0.5264], ["C", 0.6667, 1.0, 0.5264], ["C", 0.8333, 0.3333, 0.5264], ["C", 0.0, 0.6667, 0.5264], ["C", 0.0, 0.1667, 0.5264], ["Si", 0.1667, 0.5, 0.4854], ["Si", 0.3333, 0.8333, 0.4854], ["Si", 0.1667, 1.0, 0.4854], ["Si", 0.3333, 0.3333, 0.4854], ["Si", 0.5, 0.6667, 0.4854], ["Si", 0.5, 0.1667, 0.4854], ["Si", 0.6667, 0.5, 0.4854], ["Si", 0.8333, 0.8333, 0.4854], ["Si", 0.6667, 1.0, 0.4854], ["Si", 0.8333, 0.3333, 0.4854], ["Si", 0.0, 0.6667, 0.4854], ["Si", 0.0, 0.1667, 0.4854], ["C", 0.1667, 0.6667, 0.4717], ["C", 0.3333, 0.0, 0.4717], ["C", 0.1667, 0.1667, 0.4717], ["C", 0.3333, 0.5, 0.4717], ["C", 0.5, 0.8333, 0.4717], ["C", 0.5, 0.3333, 0.4717], ["C", 0.6667, 0.6667, 0.4717], ["C", 0.8333, 0.0, 0.4717], ["C", 0.6667, 0.1667, 0.4717], ["C", 0.8333, 0.5, 0.4717], ["C", 0.0, 0.8333, 0.4717], ["C", 0.0, 0.3333, 0.4717], ["Si", 0.1667, 0.6667, 0.4307], ["Si", 0.3333, 0.0, 0.4307], ["Si", 0.1667, 0.1667, 0.4307], ["Si", 0.3333, 0.5, 0.4307], ["Si", 0.5, 0.8333, 0.4307], ["Si", 0.5, 0.3333, 0.4307], ["Si", 0.6667, 0.6667, 0.4307], ["Si", 0.8333, 0.0, 0.4307], ["Si", 0.6667, 0.1667, 0.4307], ["Si", 0.8333, 0.5, 0.4307], ["Si", 0.0, 0.8333, 0.4307], ["Si", 0.0, 0.3333, 0.4307], ["C", 1.0, 0.5, 0.4172], ["C", 0.1667, 0.8333, 0.4172], ["C", 0.0, 0.0, 0.4172], ["C", 0.1667, 0.3333, 0.4172], ["C", 0.3333, 0.6667, 0.4172], ["C", 0.3333, 0.1667, 0.4172], ["C", 0.5, 0.5, 0.4172], ["C", 0.6667, 0.8333, 0.4172], ["C", 0.5, 1.0, 0.4172], ["C", 0.6667, 0.3333, 0.4172], ["C", 0.8333, 0.6667, 0.4172], ["C", 0.8333, 0.1667, 0.4172], ["Si", 1.0, 0.5, 0.3761], ["Si", 0.1667, 0.8333, 0.3761], ["Si", 0.0, 0.0, 0.3761], ["Si", 0.1667, 0.3333, 0.3761], ["Si", 0.3333, 0.6667, 0.3761], ["Si", 0.3333, 0.1667, 0.3761], ["Si", 0.5, 0.5, 0.3761], ["Si", 0.6667, 0.8333, 0.3761], ["Si", 0.5, 1.0, 0.3761], ["Si", 0.6667, 0.3333, 0.3761], ["Si", 0.8333, 0.6667, 0.3761], ["Si", 0.8333, 0.1667, 0.3761], ["C", 0.1667, 0.6667, 0.3624], ["C", 0.3333, 0.0, 0.3624], ["C", 0.1667, 0.1667, 0.3624], ["C", 0.3333, 0.5, 0.3624], ["C", 0.5, 0.8333, 0.3624], ["C", 0.5, 0.3333, 0.3624], ["C", 0.6667, 0.6667, 0.3624], ["C", 0.8333, 0.0, 0.3624], ["C", 0.6667, 0.1667, 0.3624], ["C", 0.8333, 0.5, 0.3624], ["C", 0.0, 0.8333, 0.3624], ["C", 0.0, 0.3333, 0.3624], ["H", 0.1667, 0.6667, 0.3392], ["H", 0.3333, 0.0, 0.3392], ["H", 0.1667, 0.1667, 0.3392], ["H", 0.3333, 0.5, 0.3392], ["H", 0.5, 0.8333, 0.3392], ["H", 0.5, 0.3333, 0.3392], ["H", 0.6667, 0.6667, 0.3392], ["H", 0.8333, 0.0, 0.3392], ["H", 0.6667, 0.1667, 0.3392], ["H", 0.8333, 0.5, 0.3392], ["H", 0.0, 0.8333, 0.3392], ["H", 0.0, 0.3333, 0.3392], ["Si", 0.0036, 0.5021, 0.9985], ["Si", 0.1649, 0.8354, 0.0004], ["Si", 0.0, 0.0047, 0.9995], ["Si", 0.1695, 0.3378, 0.9982], ["Si", 0.338, 0.6697, 0.0003], ["Si", 0.3332, 0.162, 0.0012], ["Si", 0.4994, 0.4962, 0.9992], ["Si", 0.6676, 0.8359, 0.0005], ["Si", 0.4968, 0.9985, 0.9999], ["Si", 0.6703, 0.3329, 0.9977], ["Si", 0.8335, 0.6675, 0.9975], ["Si", 0.8303, 0.164, 0.0025], ["C", 0.1678, 0.6684, 0.0128], ["C", 0.3319, 0.997, 0.0146], ["C", 0.1679, 0.1695, 0.0128], ["C", 0.3348, 0.5006, 0.0133], ["C", 0.5024, 0.8359, 0.0138], ["C", 0.5021, 0.3315, 0.0128], ["C", 0.6665, 0.6663, 0.0121], ["C", 0.8338, 0.9997, 0.0147], ["C", 0.664, 0.1656, 0.0136], ["C", 0.8357, 0.5021, 0.0119], ["C", 0.998, 0.835, 0.0124], ["C", 0.0008, 0.3342, 0.0127], ["Si", 0.1664, 0.6668, 0.0542], ["Si", 0.3331, 0.9992, 0.055], ["Si", 0.1667, 0.1675, 0.0542], ["Si", 0.3335, 0.4997, 0.0543], ["Si", 0.5006, 0.8339, 0.0547], ["Si", 0.5008, 0.3331, 0.0541], ["Si", 0.6666, 0.6663, 0.0539], ["Si", 0.8334, 0.9995, 0.0551], ["Si", 0.6654, 0.1665, 0.0545], ["Si", 0.8338, 0.5005, 0.0536], ["Si", 0.9992, 0.8334, 0.0541], ["Si", 0.0007, 0.334, 0.0542], ["C", 0.1667, 0.5, 0.0682], ["C", 0.3333, 0.8333, 0.0682], ["C", 0.1667, 1.0, 0.0682], ["C", 0.3333, 0.3333, 0.0682], ["C", 0.5, 0.6667, 0.0682], ["C", 0.5, 0.1667, 0.0682], ["C", 0.6667, 0.5, 0.0682], ["C", 0.8333, 0.8333, 0.0682], ["C", 0.6667, 1.0, 0.0682], ["C", 0.8333, 0.3333, 0.0682], ["C", 0.0, 0.6667, 0.0682], ["C", 0.0, 0.1667, 0.0682], ["Si", 0.1667, 0.5, 0.1093], ["Si", 0.3333, 0.8333, 0.1093], ["Si", 0.1667, 1.0, 0.1093], ["Si", 0.3333, 0.3333, 0.1093], ["Si", 0.5, 0.6667, 0.1093], ["Si", 0.5, 0.1667, 0.1093], ["Si", 0.6667, 0.5, 0.1093], ["Si", 0.8333, 0.8333, 0.1093], ["Si", 0.6667, 1.0, 0.1093], ["Si", 0.8333, 0.3333, 0.1093], ["Si", 0.0, 0.6667, 0.1093], ["Si", 0.0, 0.1667, 0.1093], ["C", 0.1667, 0.6667, 0.1229], ["C", 0.3333, 0.0, 0.1229], ["C", 0.1667, 0.1667, 0.1229], ["C", 0.3333, 0.5, 0.1229], ["C", 0.5, 0.8333, 0.1229], ["C", 0.5, 0.3333, 0.1229], ["C", 0.6667, 0.6667, 0.1229], ["C", 0.8333, 0.0, 0.1229], ["C", 0.6667, 0.1667, 0.1229], ["C", 0.8333, 0.5, 0.1229], ["C", 0.0, 0.8333, 0.1229], ["C", 0.0, 0.3333, 0.1229], ["Si", 0.1667, 0.6667, 0.1639], ["Si", 0.3333, 0.0, 0.1639], ["Si", 0.1667, 0.1667, 0.1639], ["Si", 0.3333, 0.5, 0.1639], ["Si", 0.5, 0.8333, 0.1639], ["Si", 0.5, 0.3333, 0.1639], ["Si", 0.6667, 0.6667, 0.1639], ["Si", 0.8333, 0.0, 0.1639], ["Si", 0.6667, 0.1667, 0.1639], ["Si", 0.8333, 0.5, 0.1639], ["Si", 0.0, 0.8333, 0.1639], ["Si", 0.0, 0.3333, 0.1639], ["C", 1.0, 0.5, 0.1774], ["C", 0.1667, 0.8333, 0.1774], ["C", 0.0, 0.0, 0.1774], ["C", 0.1667, 0.3333, 0.1774], ["C", 0.3333, 0.6667, 0.1774], ["C", 0.3333, 0.1667, 0.1774], ["C", 0.5, 0.5, 0.1774], ["C", 0.6667, 0.8333, 0.1774], ["C", 0.5, 1.0, 0.1774], ["C", 0.6667, 0.3333, 0.1774], ["C", 0.8333, 0.6667, 0.1774], ["C", 0.8333, 0.1667, 0.1774], ["Si", 1.0, 0.5, 0.2185], ["Si", 0.1667, 0.8333, 0.2185], ["Si", 0.0, 0.0, 0.2185], ["Si", 0.1667, 0.3333, 0.2185], ["Si", 0.3333, 0.6667, 0.2185], ["Si", 0.3333, 0.1667, 0.2185], ["Si", 0.5, 0.5, 0.2185], ["Si", 0.6667, 0.8333, 0.2185], ["Si", 0.5, 1.0, 0.2185], ["Si", 0.6667, 0.3333, 0.2185], ["Si", 0.8333, 0.6667, 0.2185], ["Si", 0.8333, 0.1667, 0.2185], ["C", 0.1667, 0.6667, 0.2322], ["C", 0.3333, 0.0, 0.2322], ["C", 0.1667, 0.1667, 0.2322], ["C", 0.3333, 0.5, 0.2322], ["C", 0.5, 0.8333, 0.2322], ["C", 0.5, 0.3333, 0.2322], ["C", 0.6667, 0.6667, 0.2322], ["C", 0.8333, 0.0, 0.2322], ["C", 0.6667, 0.1667, 0.2322], ["C", 0.8333, 0.5, 0.2322], ["C", 0.0, 0.8333, 0.2322], ["C", 0.0, 0.3333, 0.2322], ["H", 0.1667, 0.6667, 0.2554], ["H", 0.3333, 0.0, 0.2554], ["H", 0.1667, 0.1667, 0.2554], ["H", 0.3333, 0.5, 0.2554], ["H", 0.5, 0.8333, 0.2554], ["H", 0.5, 0.3333, 0.2554], ["H", 0.6667, 0.6667, 0.2554], ["H", 0.8333, 0.0, 0.2554], ["H", 0.6667, 0.1667, 0.2554], ["H", 0.8333, 0.5, 0.2554], ["H", 0.0, 0.8333, 0.2554], ["H", 0.0, 0.3333, 0.2554], ["Ho", 0.9873, 0.712, 0.9234], ["Ho", 0.2766, 0.9524, 0.8764], ["O", 0.6556, 0.338, 0.631], ["O", 0.1131, 0.0192, 0.6755], ["Ho", 0.8482, 0.3221, 0.9359], ["O", 0.4852, 0.4906, 0.631], ["O", 0.3454, 0.6276, 0.696], ["O", 0.7963, 0.7526, 0.8035], ["Ho", 0.3203, 0.2956, 0.9371], ["Ho", 0.5354, 0.8408, 0.6606], ["Ho", 0.0279, 0.5055, 0.8576], ["O", 0.7194, 0.0265, 0.806], ["Ho", 0.5194, 0.3723, 0.6639], ["Ge", 0.2944, 0.9918, 0.7817], ["Ho", 0.2865, 0.7095, 0.7401], ["O", 0.9902, 0.0195, 0.9637], ["O", 0.5689, 0.5604, 0.6951], ["O", 0.3496, 0.6779, 0.9655], ["Ho", 0.1945, 0.4842, 0.6597], ["O", 0.1297, 0.8776, 0.7988], ["O", 0.868, 0.3632, 0.7759], ["O", 0.681, 0.8502, 0.9642], ["O", 0.262, 0.7422, 0.8535], ["O", 0.4044, 0.5178, 0.9097], ["Ge", 0.5569, 0.1518, 0.7083], ["O", 0.2319, 0.481, 0.8426], ["O", 0.5422, 0.1954, 0.7443], ["O", 0.028, 0.6192, 0.743], ["O", 0.259, 0.8056, 0.9174], ["O", 0.4796, 0.9907, 0.964], ["O", 0.3636, 0.0867, 0.9147], ["O", 0.542, 0.7228, 0.8413], ["Ho", 0.9868, 0.0428, 0.8892], ["O", 0.1536, 0.3087, 0.6281], ["O", 0.3585, 0.6585, 0.7973], ["O", 0.9981, 0.159, 0.7265], ["O", 0.8264, 0.1686, 0.6311], ["O", 0.4994, 0.4846, 0.9636], ["O", 0.3822, 0.3554, 0.8039], ["Ho", 0.7396, 0.7136, 0.727], ["Ho", 0.6159, 0.7871, 0.7932], ["Ge", 0.0323, 0.7485, 0.7183], ["Ge", 0.8133, 0.0267, 0.725], ["O", 0.0274, 0.1771, 0.7981], ["O", 0.1937, 0.2337, 0.8967], ["O", 0.5045, 0.9811, 0.6922], ["Ho", 0.6494, 0.6566, 0.9328], ["O", 0.9026, 0.5812, 0.8359], ["O", 0.4828, 0.9808, 0.6328], ["O", 0.3473, 0.676, 0.6327], ["Ho", 0.3525, 0.3947, 0.869], ["O", 0.6978, 0.5431, 0.7557], ["O", 0.5676, 0.4531, 0.8497], ["Ho", 0.6627, 0.1707, 0.7806], ["O", 0.1622, 0.8476, 0.964], ["O", 0.6433, 0.3592, 0.8021], ["O", 0.0607, 0.8789, 0.8883], ["Ho", 0.2129, 0.4039, 0.793], ["O", 0.9151, 0.2822, 0.8431], ["Ge", 0.4852, 0.2917, 0.8261], ["Ho", 0.3009, 0.9626, 0.6644], ["O", 0.0075, 0.5114, 0.9044], ["O", 0.3663, 0.1834, 0.8543], ["O", 0.9934, 0.8663, 0.739], ["O", 0.7556, 0.9035, 0.695], ["O", 0.1799, 0.4797, 0.7524], ["O", 0.8163, 0.878, 0.9177], ["Ho", 0.8817, 0.8381, 0.6578], ["O", 0.6901, 0.8385, 0.6316], ["O", 0.3771, 0.9063, 0.7646], ["O", 0.3225, 0.1658, 0.6317], ["O", 0.8883, 0.6973, 0.6939], ["O", 0.7781, 0.9091, 0.7554], ["Ho", 0.4945, 0.3483, 0.7633], ["O", 0.0219, 0.4927, 0.6303], ["O", 0.6822, 0.3117, 0.6906], ["O", 0.2491, 0.1073, 0.7612], ["Ge", 0.8351, 0.008, 0.9453], ["O", 0.0118, 0.0231, 0.6281], ["Ho", 0.9878, 0.9534, 0.7835], ["O", 0.7762, 0.6188, 0.9], ["Ge", 0.1669, 0.167, 0.6485], ["O", 0.1821, 0.3517, 0.9621], ["O", 0.0159, 0.5018, 0.9622], ["O", 0.8332, 0.6716, 0.9615], ["Ge", 0.8886, 0.1284, 0.825], ["O", 0.4, 0.1625, 0.6933], ["Ho", 0.2277, 0.5714, 0.9311], ["Ho", 0.7655, 0.6576, 0.8531], ["O", 0.0109, 0.4094, 0.6877], ["O", 0.831, 0.6656, 0.6304], ["Ge", 0.3282, 0.9643, 0.9434], ["O", 0.3258, 0.1394, 0.966], ["O", 0.881, 0.1433, 0.9166], ["O", 0.8201, 0.1489, 0.9668], ["O", 0.2539, 0.3054, 0.6763], ["Ge", 0.4245, 0.5443, 0.7166], ["Ho", 0.9673, 0.3692, 0.7334], ["Ho", 0.8356, 0.339, 0.656], ["O", 0.69, 0.3301, 0.9626], ["Ge", 0.3608, 0.6746, 0.8357], ["O", 0.2059, 0.8168, 0.704], ["Ho", 0.8558, 0.5548, 0.7879], ["Ho", 0.1972, 0.1493, 0.7164], ["O", 0.3497, 0.3741, 0.7333], ["O", 0.5063, 0.6775, 0.7445], ["O", 0.9076, 0.0014, 0.8457], ["O", 0.737, 0.1366, 0.7315], ["O", 0.4424, 0.1168, 0.8036], ["O", 0.1558, 0.8387, 0.6311]]}, "definitions": "The barrier for holes is the channel's valence edge less the insulator's, and that for electrons is the insulator's conduction edge less the channel's. By our own rule, the glass's valence edge passes over one filled level for every 20 anions, which in oxides usually puts it 0.2 to 0.7 eV under the highest, and with nitrogen can put it further. Its conduction edge passes over up to as many empty levels that are spread over fewer than ten atoms.", "run_times": ["r²SCAN and HSE06 on the channel's crystal in our DFT code (8 atoms): 8 s on 16 vCPUs (Intel Xeon).", "melt, quench and vibrations of the glass with PET-MAD, 6 runs (106 atoms): 1,699 to 2,194 s each on 4 vCPUs (AMD EPYC).", "r²SCAN relaxation of the glass in our DFT code, 6 runs (106 atoms): 118 to 407 s each on 16 vCPUs (AMD EPYC, Intel Xeon).", "levels of the glass in our DFT code, once with HSE06 and twice with dielectric-dependent PBE0, 6 runs (106 atoms): 286 to 583 s each on 16 vCPUs (AMD EPYC, Intel Xeon).", "melt and quench of the insulator on the channel with PET-MAD, 10 runs (278 atoms): 779 to 1,866 s each on 16 vCPUs (AMD EPYC, Intel Xeon).", "r²SCAN relaxation of the stack in our DFT code, 10 runs (374 atoms): 224 to 546 s each on 16 vCPUs (AMD EPYC, Intel Xeon)."]}